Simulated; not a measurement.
{"material": "amorphous B₀.₅Ga₀.₅O₀.₉₁N₀.₃₉ on Ge", "family": "amorphous insulators on silicon, germanium and other cubic channels", "design": {"channel": "Ge", "host": "B", "guest": "Ga", "share": 0.5, "nitrogen": 0.3}, "what": "one periodic stack of amorphous B₀.₅Ga₀.₅O₀.₉₁N₀.₃₉ and Ge(001), with two interfaces", "formula": "Ga36B36Ge88N32O76", "method": "A stack is periodic, with two abrupt interfaces on Ge(001), and has no native oxide, interlayer, hydrogen or fixed charge. The insulator has just enough extra anions to take the electrons of the faces' cut bonds. The insulator was melted and quenched between the faces by the learned potential PET-MAD, with every mass set to 25 u, under restraints that keep the channel whole, its back bonds free of anions, the anions apart and the film unpolarised. Then r²SCAN relaxed it for up to about eight steps at one k-point, with the channel's inner planes held, and lined up the two sides by the potentials at their atoms. The insulator's edges are medians over 6 cells of the glass alone, which PET-MAD quenched and r²SCAN relaxed. They are from PBE0 with 1/ε∞ of exact exchange, in one snapshot of PET-MAD's zero-point and 300 K vibrations. The channel's edges are HSE06's at r²SCAN's lattice, with the valence edge raised as spin–orbit coupling raises r²SCAN's. The code is our DFT code, but for the channel's lattice and spin–orbit shift and the glass's ε∞, which are VASP's.", "check_against_measurements": {"summary": "This method failed its check, against internal photoemission from one group on 12 channels and photoemission from seven groups on silicon. Between channels, a change in the insulator's conduction edge over the channel's valence edge was 0.68 eV off (root mean square), where 0.5 was allowed and predicting no change gives 0.70. A change of insulator was 0.69 eV off for electrons, against 0.64, and 0.87 for holes, against 0.92. Without silica, both were about twice as far off as predicting no change. Against internal photoemission, the conduction edges of insulators other than silica lay 0.5 eV too low on silicon, on average, and 0.5 eV too high on germanium. Barriers for holes were 0.7 eV too high on average, and Al₂O₃'s and HfO₂'s on silicon 0.9 to 2.3 eV too high. Nine of the alloy channels weren't compared, SiGe among them. The channel's gap, which the barrier for electrons subtracts, is unchecked, as are the density, the permittivity and the bonds.", "properties": {}}, "caveats": ["The potential feels no long-range field, and it sets where the ions near the interface end up, and so the interface's dipole. Melting eight pairs again in r²SCAN moved their mean barriers by up to 0.7 eV, and the standard errors leave that out.", "A stack has a gap if r²SCAN gives it over 0.3 eV at its one k-point. The others are averaged in, and the mean is unsound if they are the majority.", "By our own rule, a cell is partly crystallised if its cations' strongest Bragg peak is over half a perfect crystal's. Glassy ones have 0.15 to 0.4 of it, and some lie between.", "The hybrid's gaps of these glasses can miss those of real films by about 2 eV either way. Silica's is 9.9 eV against a measured 8.9 (Afanas'ev and Stesmans, 2000)."], "this_stack": {"electron_barrier_ev": 2.34, "hole_barrier_ev": 2.491, "r2scan_gap_at_one_k_point_ev": 0.033}, "mean_of_all_stacks": {"electron_barrier_ev": 2.144, "hole_barrier_ev": 2.695, "percent_with_a_gap": 50.0}, "partly_crystallised": false, "strongest_bragg_peak_of_the_cations": 0.126, "mean_atom_of_the_channel_faces": {"bonds_to_insulator_anions": 1.812, "bonds_to_insulator_cations": 0.0, "bonds_along_the_face": 0.125, "share_with_under_four_bonds": 0.062}, "largest_force_left_ev_angstrom": 0.145, "quench_ps": 14.7, "structure_from_learned_potential": {"lattice_angstrom": [[11.361, 0.0, 0.0], [0.0, 11.361, 0.0], [0.0, 0.0, 34.148]], "sites_fractional": [["Ge", 0.0262, 0.0185, 0.4184], ["Ge", 0.2572, 0.2689, 0.419], ["Ge", 0.985, 0.4701, 0.4155], ["Ge", 0.2715, 0.7758, 0.4174], ["Ge", 0.4768, 0.9827, 0.4087], ["Ge", 0.7875, 0.2515, 0.4134], ["Ge", 0.4757, 0.4758, 0.4157], ["Ge", 0.7504, 0.7449, 0.4171], ["Ge", 0.1245, 0.3719, 0.3728], ["Ge", 0.3619, 0.1269, 0.3738], ["Ge", 0.1297, 0.8802, 0.3745], ["Ge", 0.374, 0.6249, 0.3756], ["Ge", 0.6299, 0.3672, 0.3782], ["Ge", 0.8946, 0.1188, 0.3702], ["Ge", 0.6315, 0.8755, 0.3735], ["Ge", 0.8796, 0.6213, 0.3761], ["Ge", 0.0048, 0.2515, 0.3302], ["Ge", 0.2478, 0.0001, 0.3314], ["Ge", 0.0029, 0.7501, 0.3346], ["Ge", 0.2496, 0.5026, 0.3334], ["Ge", 0.5002, 0.2493, 0.3348], ["Ge", 0.7529, 0.0029, 0.3326], ["Ge", 0.5016, 0.7481, 0.3337], ["Ge", 0.7476, 0.4991, 0.3349], ["Ge", 0.125, 0.125, 0.2911], ["Ge", 0.375, 0.375, 0.2911], ["Ge", 0.125, 0.625, 0.2911], ["Ge", 0.375, 0.875, 0.2911], ["Ge", 0.625, 0.125, 0.2911], ["Ge", 0.875, 0.375, 0.2911], ["Ge", 0.625, 0.625, 0.2911], ["Ge", 0.875, 0.875, 0.2911], ["Ge", 0.0, 0.0, 0.2495], ["Ge", 0.25, 0.25, 0.2495], ["Ge", 0.0, 0.5, 0.2495], ["Ge", 0.25, 0.75, 0.2495], ["Ge", 0.5, 0.0, 0.2495], ["Ge", 0.75, 0.25, 0.2495], ["Ge", 0.5, 0.5, 0.2495], ["Ge", 0.75, 0.75, 0.2495], ["Ge", 0.125, 0.375, 0.2079], ["Ge", 0.375, 0.125, 0.2079], ["Ge", 0.125, 0.875, 0.2079], ["Ge", 0.375, 0.625, 0.2079], ["Ge", 0.625, 0.375, 0.2079], ["Ge", 0.875, 0.125, 0.2079], ["Ge", 0.625, 0.875, 0.2079], ["Ge", 0.875, 0.625, 0.2079], ["Ge", 0.0, 0.25, 0.1663], ["Ge", 0.25, 0.0, 0.1663], ["Ge", 0.0, 0.75, 0.1663], ["Ge", 0.25, 0.5, 0.1663], ["Ge", 0.5, 0.25, 0.1663], ["Ge", 0.75, 0.0, 0.1663], ["Ge", 0.5, 0.75, 0.1663], ["Ge", 0.75, 0.5, 0.1663], ["Ge", 0.125, 0.125, 0.1248], ["Ge", 0.375, 0.375, 0.1248], ["Ge", 0.125, 0.625, 0.1248], ["Ge", 0.375, 0.875, 0.1248], ["Ge", 0.625, 0.125, 0.1248], ["Ge", 0.875, 0.375, 0.1248], ["Ge", 0.625, 0.625, 0.1248], ["Ge", 0.875, 0.875, 0.1248], ["Ge", 0.9971, 0.9991, 0.0829], ["Ge", 0.2535, 0.2536, 0.0827], ["Ge", 0.0006, 0.4972, 0.0787], ["Ge", 0.2486, 0.7515, 0.0867], ["Ge", 0.5045, 0.9935, 0.0864], ["Ge", 0.7593, 0.2497, 0.0825], ["Ge", 0.5039, 0.4983, 0.0811], ["Ge", 0.7547, 0.7446, 0.0786], ["Ge", 0.1355, 0.3716, 0.0367], ["Ge", 0.3933, 0.1289, 0.0477], ["Ge", 0.1245, 0.8693, 0.0454], ["Ge", 0.377, 0.6405, 0.0458], ["Ge", 0.6343, 0.3681, 0.04], ["Ge", 0.889, 0.1306, 0.0383], ["Ge", 0.6168, 0.8737, 0.0409], ["Ge", 0.8802, 0.6202, 0.0318], ["Ge", 0.0656, 0.2032, 0.9928], ["Ge", 0.2629, 0.9995, 0.0137], ["Ge", 0.0419, 0.7355, 0.9942], ["Ge", 0.2513, 0.5289, 0.0028], ["Ge", 0.5513, 0.1991, 0.0033], ["Ge", 0.7184, 0.0345, 0.0068], ["Ge", 0.454, 0.7876, 0.9968], ["Ge", 0.7483, 0.4827, 0.991], ["Ga", 0.7415, 0.9566, 0.8053], ["O", 0.7891, 0.9371, 0.9735], ["Ga", 0.6145, 0.9128, 0.8757], ["N", 0.1565, 0.1301, 0.64], ["N", 0.2869, 0.5519, 0.8929], ["B", 0.923, 0.0834, 0.8945], ["O", 0.8815, 0.3638, 0.4335], ["O", 0.9149, 0.6726, 0.5458], ["N", 0.6509, 0.5725, 0.9629], ["B", 0.3953, 0.8591, 0.7141], ["O", 0.1753, 0.2206, 0.818], ["N", 0.9282, 0.9365, 0.4986], ["O", 0.9839, 0.7462, 0.8292], ["B", 0.8069, 0.4688, 0.5779], ["Ga", 0.7563, 0.6699, 0.8444], ["O", 0.8838, 0.6627, 0.667], ["B", 0.2756, 0.6564, 0.8796], ["Ga", 0.6551, 0.837, 0.5118], ["O", 0.9418, 0.9785, 0.9141], ["O", 0.4719, 0.4129, 0.5193], ["Ga", 0.4119, 0.8713, 0.5796], ["O", 0.1867, 0.7761, 0.7708], ["O", 0.6043, 0.9529, 0.7697], ["O", 0.5265, 0.4328, 0.6209], ["Ga", 0.171, 0.7792, 0.7168], ["B", 0.036, 0.9195, 0.93], ["B", 0.7787, 0.7156, 0.6743], ["B", 0.2629, 0.0202, 0.7276], ["Ga", 0.6471, 0.083, 0.7408], ["B", 0.4193, 0.4956, 0.4962], ["O", 0.0052, 0.9818, 0.8088], ["Ga", 0.4895, 0.558, 0.9512], ["O", 0.4958, 0.2562, 0.9606], ["B", 0.8541, 0.8106, 0.7423], ["O", 0.2674, 0.407, 0.8081], ["N", 0.7559, 0.8009, 0.5573], ["N", 0.919, 0.2727, 0.809], ["B", 0.3997, 0.4296, 0.6191], ["B", 0.9888, 0.6254, 0.8217], ["N", 0.2887, 0.9831, 0.5729], ["B", 0.2522, 0.1264, 0.8258], ["O", 0.3674, 0.4761, 0.9743], ["O", 0.3552, 0.905, 0.9852], ["O", 0.8188, 0.2783, 0.7209], ["O", 0.3741, 0.3642, 0.431], ["Ga", 0.1596, 0.6064, 0.4867], ["N", 0.1775, 0.0913, 0.9794], ["N", 0.992, 0.1201, 0.8618], ["Ga", 0.6896, 0.2018, 0.8713], ["O", 0.0506, 0.2363, 0.512], ["B", 0.9428, 0.9114, 0.6315], ["O", 0.9218, 0.4702, 0.5629], ["O", 0.0185, 0.8194, 0.9511], ["B", 0.8859, 0.8724, 0.4655], ["Ga", 0.8384, 0.0807, 0.4972], ["N", 0.7549, 0.3667, 0.5942], ["O", 0.6711, 0.3787, 0.6843], ["N", 0.6759, 0.997, 0.4943], ["Ga", 0.9011, 0.3039, 0.9232], ["N", 0.194, 0.0244, 0.8414], ["B", 0.9627, 0.2379, 0.8462], ["O", 0.3864, 0.8769, 0.4329], ["N", 0.5377, 0.8996, 0.6207], ["O", 0.0933, 0.5753, 0.8104], ["O", 0.5172, 0.9042, 0.54], ["Ga", 0.0735, 0.0707, 0.6857], ["O", 0.8358, 0.3893, 0.9617], ["B", 0.1647, 0.2672, 0.503], ["O", 0.583, 0.7032, 0.4976], ["B", 0.1483, 0.2104, 0.7413], ["Ga", 0.9141, 0.8769, 0.5487], ["N", 0.4412, 0.3659, 0.77], ["O", 0.3062, 0.0925, 0.9197], ["O", 0.5807, 0.2022, 0.5409], ["O", 0.5471, 0.0794, 0.4435], ["O", 0.9705, 0.8258, 0.7411], ["O", 0.527, 0.1803, 0.8851], ["O", 0.8009, 0.0651, 0.7601], ["O", 0.0394, 0.1683, 0.7283], ["N", 0.1016, 0.5672, 0.5368], ["O", 0.6355, 0.6461, 0.4307], ["O", 0.6601, 0.3832, 0.7524], ["O", 0.031, 0.2397, 0.9453], ["N", 0.3393, 0.5138, 0.5932], ["O", 0.0851, 0.6716, 0.6903], ["Ga", 0.6139, 0.4862, 0.8716], ["Ga", 0.6196, 0.5723, 0.6142], ["O", 0.4527, 0.9356, 0.8625], ["N", 0.9938, 0.9361, 0.592], ["B", 0.9799, 0.2199, 0.5453], ["O", 0.1515, 0.3189, 0.7587], ["O", 0.8125, 0.9007, 0.6312], ["N", 0.7713, 0.8033, 0.7077], ["O", 0.4195, 0.1001, 0.6635], ["N", 0.0352, 0.2284, 0.5828], ["Ga", 0.6868, 0.8313, 0.6063], ["Ga", 0.5586, 0.0561, 0.6439], ["O", 0.7975, 0.7853, 0.4671], ["Ga", 0.5419, 0.0549, 0.5217], ["O", 0.665, 0.047, 0.6879], ["O", 0.3167, 0.3383, 0.8984], ["B", 0.0646, 0.0371, 0.8381], ["B", 0.7051, 0.6484, 0.9317], ["O", 0.6387, 0.9144, 0.927], ["B", 0.3706, 0.4517, 0.791], ["O", 0.1492, 0.9612, 0.9222], ["B", 0.994, 0.7179, 0.6704], ["O", 0.3077, 0.5352, 0.5041], ["Ga", 0.6312, 0.8057, 0.7477], ["N", 0.7067, 0.3584, 0.8577], ["O", 0.2027, 0.2359, 0.4661], ["B", 0.7225, 0.3466, 0.7186], ["Ga", 0.7287, 0.2282, 0.5667], ["Ga", 0.8463, 0.4102, 0.8321], ["O", 0.9555, 0.3338, 0.873], ["O", 0.4716, 0.654, 0.6229], ["O", 0.3643, 0.9582, 0.7348], ["Ga", 0.8931, 0.2044, 0.7617], ["N", 0.7404, 0.5791, 0.5758], ["O", 0.4555, 0.7178, 0.9516], ["Ga", 0.4058, 0.2211, 0.9183], ["B", 0.0878, 0.1921, 0.613], ["Ga", 0.4958, 0.0855, 0.8412], ["N", 0.388, 0.5741, 0.7971], ["N", 0.2548, 0.1442, 0.735], ["O", 0.789, 0.8149, 0.7758], ["Ga", 0.5228, 0.7706, 0.6582], ["Ga", 0.1439, 0.9871, 0.5941], ["O", 0.7625, 0.7505, 0.9453], ["O", 0.3338, 0.7302, 0.5782], ["Ga", 0.6586, 0.3248, 0.6357], ["B", 0.5537, 0.3317, 0.7572], ["O", 0.0095, 0.8234, 0.6518], ["N", 0.675, 0.6986, 0.6496], ["B", 0.5111, 0.6186, 0.7965], ["O", 0.5464, 0.206, 0.7462], ["O", 0.5435, 0.6894, 0.7662], ["N", 0.3711, 0.1323, 0.8125], ["O", 0.9388, 0.0167, 0.6639], ["O", 0.1492, 0.629, 0.9794], ["N", 0.8744, 0.569, 0.825], ["O", 0.3398, 0.3495, 0.64], ["Ga", 0.2916, 0.9063, 0.8605], ["B", 0.6591, 0.0721, 0.4597], ["B", 0.3542, 0.4496, 0.8978], ["O", 0.3556, 0.1895, 0.5824], ["B", 0.3749, 0.6344, 0.5969], ["O", 0.5143, 0.8412, 0.7062], ["Ga", 0.0446, 0.8351, 0.7912], ["O", 0.9157, 0.8987, 0.4277], ["Ga", 0.3202, 0.1921, 0.6378], ["B", 0.3359, 0.0912, 0.5593], ["O", 0.2419, 0.3209, 0.5297], ["Ga", 0.4216, 0.2741, 0.5364], ["N", 0.7572, 0.1452, 0.452], ["B", 0.2108, 0.0552, 0.9386], ["O", 0.8262, 0.1565, 0.9067], ["Ga", 0.2319, 0.4796, 0.5522], ["O", 0.7114, 0.828, 0.8428], ["Ga", 0.2386, 0.6512, 0.8084], ["Ga", 0.3839, 0.208, 0.7651], ["O", 0.4804, 0.4714, 0.9037], ["O", 0.3227, 0.7822, 0.6964], ["O", 0.6449, 0.1701, 0.6175], ["N", 0.6981, 0.6154, 0.8927], ["Ga", 0.7966, 0.9581, 0.6832], ["N", 0.4879, 0.5429, 0.4637], ["O", 0.202, 0.7389, 0.4613], ["N", 0.861, 0.1778, 0.5397], ["O", 0.1676, 0.9591, 0.711], ["B", 0.1961, 0.3207, 0.7965], ["B", 0.9829, 0.5657, 0.5485], ["O", 0.0713, 0.5138, 0.4543], ["B", 0.5722, 0.6358, 0.4656], ["O", 0.3813, 0.111, 0.5214], ["B", 0.7986, 0.678, 0.5597], ["B", 0.7299, 0.8657, 0.9472], ["N", 0.2582, 0.7498, 0.8555], ["N", 0.6649, 0.0561, 0.843], ["O", 0.5931, 0.5863, 0.8246]]}, "structure_after_r2scan": {"lattice_angstrom": [[11.361, 0.0, 0.0], [0.0, 11.361, 0.0], [0.0, 0.0, 34.148]], "sites_fractional": [["Ge", 0.025, 0.016, 0.4239], ["Ge", 0.2529, 0.2699, 0.4188], ["Ge", 0.9829, 0.4727, 0.4153], ["Ge", 0.2695, 0.7797, 0.4184], ["Ge", 0.4748, 0.9849, 0.4088], ["Ge", 0.7871, 0.2534, 0.4139], ["Ge", 0.4717, 0.4753, 0.4166], ["Ge", 0.7439, 0.7448, 0.4173], ["Ge", 0.1224, 0.374, 0.3726], ["Ge", 0.3594, 0.128, 0.374], ["Ge", 0.125, 0.883, 0.3742], ["Ge", 0.3723, 0.627, 0.3753], ["Ge", 0.6278, 0.368, 0.3776], ["Ge", 0.8983, 0.1149, 0.3713], ["Ge", 0.6303, 0.8776, 0.3741], ["Ge", 0.876, 0.6236, 0.3767], ["Ge", 0.003, 0.2504, 0.3308], ["Ge", 0.2462, 0.9996, 0.3317], ["Ge", 0.002, 0.7499, 0.3349], ["Ge", 0.2495, 0.5026, 0.3333], ["Ge", 0.4988, 0.249, 0.3347], ["Ge", 0.7539, 0.0043, 0.3332], ["Ge", 0.5016, 0.7491, 0.3339], ["Ge", 0.7474, 0.4993, 0.335], ["Ge", 0.125, 0.125, 0.2911], ["Ge", 0.375, 0.375, 0.2911], ["Ge", 0.125, 0.625, 0.2911], ["Ge", 0.375, 0.875, 0.2911], ["Ge", 0.625, 0.125, 0.2911], ["Ge", 0.875, 0.375, 0.2911], ["Ge", 0.625, 0.625, 0.2911], ["Ge", 0.875, 0.875, 0.2911], ["Ge", 0.0, 0.0, 0.2495], ["Ge", 0.25, 0.25, 0.2495], ["Ge", 0.0, 0.5, 0.2495], ["Ge", 0.25, 0.75, 0.2495], ["Ge", 0.5, 0.0, 0.2495], ["Ge", 0.75, 0.25, 0.2495], ["Ge", 0.5, 0.5, 0.2495], ["Ge", 0.75, 0.75, 0.2495], ["Ge", 0.125, 0.375, 0.2079], ["Ge", 0.375, 0.125, 0.2079], ["Ge", 0.125, 0.875, 0.2079], ["Ge", 0.375, 0.625, 0.2079], ["Ge", 0.625, 0.375, 0.2079], ["Ge", 0.875, 0.125, 0.2079], ["Ge", 0.625, 0.875, 0.2079], ["Ge", 0.875, 0.625, 0.2079], ["Ge", 0.0, 0.25, 0.1663], ["Ge", 0.25, 0.0, 0.1663], ["Ge", 0.0, 0.75, 0.1663], ["Ge", 0.25, 0.5, 0.1663], ["Ge", 0.5, 0.25, 0.1663], ["Ge", 0.75, 0.0, 0.1663], ["Ge", 0.5, 0.75, 0.1663], ["Ge", 0.75, 0.5, 0.1663], ["Ge", 0.125, 0.125, 0.1248], ["Ge", 0.375, 0.375, 0.1248], ["Ge", 0.125, 0.625, 0.1248], ["Ge", 0.375, 0.875, 0.1248], ["Ge", 0.625, 0.125, 0.1248], ["Ge", 0.875, 0.375, 0.1248], ["Ge", 0.625, 0.625, 0.1248], ["Ge", 0.875, 0.875, 0.1248], ["Ge", 0.9953, 0.0002, 0.0833], ["Ge", 0.2513, 0.2545, 0.0834], ["Ge", 0.9981, 0.4981, 0.079], ["Ge", 0.2477, 0.7513, 0.0871], ["Ge", 0.502, 0.9948, 0.0867], ["Ge", 0.7587, 0.25, 0.0824], ["Ge", 0.503, 0.4981, 0.082], ["Ge", 0.7525, 0.7451, 0.079], ["Ge", 0.1312, 0.3711, 0.0374], ["Ge", 0.3909, 0.1314, 0.048], ["Ge", 0.1214, 0.8693, 0.0462], ["Ge", 0.3752, 0.6374, 0.0465], ["Ge", 0.6304, 0.368, 0.0405], ["Ge", 0.8843, 0.127, 0.0381], ["Ge", 0.6141, 0.874, 0.0417], ["Ge", 0.8755, 0.6204, 0.0318], ["Ge", 0.0588, 0.2019, 0.9943], ["Ge", 0.2612, 0.9982, 0.0154], ["Ge", 0.0369, 0.737, 0.9953], ["Ge", 0.2457, 0.5286, 0.0039], ["Ge", 0.5473, 0.2007, 0.0032], ["Ge", 0.7134, 0.0314, 0.0067], ["Ge", 0.4515, 0.7849, 0.9983], ["Ge", 0.7445, 0.481, 0.992], ["Ga", 0.7245, 0.9579, 0.8052], ["O", 0.78, 0.9295, 0.9739], ["Ga", 0.6029, 0.9121, 0.8762], ["N", 0.1444, 0.1336, 0.6395], ["N", 0.2699, 0.5531, 0.8944], ["B", 0.9114, 0.0828, 0.8954], ["O", 0.8807, 0.3652, 0.4334], ["O", 0.9056, 0.676, 0.5451], ["N", 0.6448, 0.5623, 0.9613], ["B", 0.3821, 0.8641, 0.7128], ["O", 0.1627, 0.2229, 0.82], ["N", 0.9191, 0.9384, 0.4986], ["O", 0.9684, 0.7488, 0.8268], ["B", 0.7967, 0.473, 0.5774], ["Ga", 0.7404, 0.6697, 0.8427], ["O", 0.8697, 0.6691, 0.6661], ["B", 0.2601, 0.6558, 0.8789], ["Ga", 0.6455, 0.8413, 0.5114], ["O", 0.9321, 0.9786, 0.9153], ["O", 0.4627, 0.4145, 0.5196], ["Ga", 0.3998, 0.8738, 0.5783], ["O", 0.173, 0.7794, 0.7694], ["O", 0.5894, 0.9563, 0.7694], ["O", 0.5148, 0.4382, 0.6214], ["Ga", 0.1578, 0.7861, 0.7152], ["B", 0.0268, 0.9209, 0.9315], ["B", 0.7646, 0.7218, 0.6735], ["B", 0.25, 0.0237, 0.727], ["Ga", 0.634, 0.0861, 0.7405], ["B", 0.4117, 0.4975, 0.4966], ["O", 0.9984, 0.9864, 0.8083], ["Ga", 0.4814, 0.5545, 0.951], ["O", 0.4874, 0.2627, 0.9619], ["B", 0.8399, 0.8172, 0.7413], ["O", 0.2538, 0.4094, 0.8091], ["N", 0.7462, 0.8042, 0.5567], ["N", 0.9074, 0.273, 0.8095], ["B", 0.3883, 0.434, 0.6188], ["B", 0.975, 0.6281, 0.8202], ["N", 0.2773, 0.9875, 0.573], ["B", 0.2395, 0.1291, 0.8277], ["O", 0.3588, 0.4752, 0.9742], ["O", 0.3517, 0.9017, 0.9874], ["O", 0.8051, 0.282, 0.722], ["O", 0.37, 0.3643, 0.431], ["Ga", 0.1541, 0.6108, 0.4871], ["N", 0.1718, 0.0902, 0.9821], ["N", 0.9777, 0.1198, 0.8625], ["Ga", 0.6789, 0.2007, 0.8728], ["O", 0.0407, 0.2351, 0.5117], ["B", 0.9291, 0.919, 0.631], ["O", 0.9107, 0.4734, 0.5618], ["O", 0.0097, 0.8192, 0.9521], ["B", 0.8774, 0.8735, 0.4657], ["Ga", 0.8305, 0.0835, 0.4981], ["N", 0.7438, 0.3719, 0.5943], ["O", 0.6586, 0.3823, 0.6846], ["N", 0.6677, 0.002, 0.4943], ["Ga", 0.8961, 0.3009, 0.9247], ["N", 0.1826, 0.0268, 0.8437], ["B", 0.9495, 0.2373, 0.8469], ["O", 0.3838, 0.8802, 0.4333], ["N", 0.5254, 0.9039, 0.6195], ["O", 0.0799, 0.5773, 0.8095], ["O", 0.5067, 0.9066, 0.539], ["Ga", 0.06, 0.0757, 0.6852], ["O", 0.8313, 0.3836, 0.9641], ["B", 0.1539, 0.268, 0.5022], ["O", 0.5726, 0.7087, 0.4965], ["B", 0.1351, 0.2123, 0.7419], ["Ga", 0.9062, 0.8779, 0.5488], ["N", 0.4275, 0.3675, 0.7713], ["O", 0.2986, 0.0955, 0.9226], ["O", 0.5721, 0.2048, 0.5407], ["O", 0.5415, 0.0858, 0.4429], ["O", 0.9561, 0.8355, 0.74], ["O", 0.5165, 0.183, 0.8865], ["O", 0.7865, 0.0688, 0.7609], ["O", 0.0262, 0.1708, 0.7284], ["N", 0.0916, 0.5693, 0.5363], ["O", 0.6308, 0.6444, 0.4308], ["O", 0.6458, 0.3875, 0.7528], ["O", 0.0264, 0.2369, 0.9464], ["N", 0.3284, 0.5165, 0.5923], ["O", 0.0697, 0.6781, 0.6901], ["Ga", 0.5972, 0.4871, 0.8695], ["Ga", 0.6088, 0.5765, 0.6135], ["O", 0.4399, 0.9354, 0.8641], ["N", 0.9822, 0.9434, 0.5918], ["B", 0.9701, 0.2231, 0.5455], ["O", 0.1375, 0.3191, 0.7602], ["O", 0.7987, 0.9077, 0.6302], ["N", 0.7568, 0.8091, 0.7068], ["O", 0.4063, 0.1029, 0.6628], ["N", 0.0254, 0.2377, 0.5827], ["Ga", 0.6747, 0.8346, 0.6055], ["Ga", 0.5457, 0.0596, 0.643], ["O", 0.789, 0.787, 0.4671], ["Ga", 0.5327, 0.0577, 0.5215], ["O", 0.6509, 0.0515, 0.6875], ["O", 0.3029, 0.3398, 0.9001], ["B", 0.0536, 0.0392, 0.8388], ["B", 0.6955, 0.6429, 0.931], ["O", 0.6288, 0.908, 0.9276], ["B", 0.3559, 0.4537, 0.7916], ["O", 0.1397, 0.9637, 0.9248], ["B", 0.9794, 0.7244, 0.6698], ["O", 0.3004, 0.5383, 0.5042], ["Ga", 0.6173, 0.8098, 0.7466], ["N", 0.6929, 0.3584, 0.8575], ["O", 0.1922, 0.2362, 0.4651], ["B", 0.7086, 0.3499, 0.7191], ["Ga", 0.7188, 0.2313, 0.5676], ["Ga", 0.8349, 0.4103, 0.8327], ["O", 0.9404, 0.3338, 0.8737], ["O", 0.4602, 0.6586, 0.6208], ["O", 0.351, 0.9611, 0.7344], ["Ga", 0.8815, 0.2058, 0.7618], ["N", 0.7312, 0.5839, 0.5758], ["O", 0.4517, 0.7145, 0.9533], ["Ga", 0.3961, 0.225, 0.9198], ["B", 0.0766, 0.1985, 0.6127], ["Ga", 0.4825, 0.0863, 0.8433], ["N", 0.3738, 0.5768, 0.7967], ["N", 0.2417, 0.1465, 0.7358], ["O", 0.775, 0.8187, 0.7749], ["Ga", 0.5081, 0.775, 0.6567], ["Ga", 0.1329, 0.993, 0.5949], ["O", 0.7525, 0.7433, 0.9456], ["O", 0.32, 0.7335, 0.5772], ["Ga", 0.6458, 0.3307, 0.6357], ["B", 0.5399, 0.3348, 0.7578], ["O", 0.9951, 0.83, 0.6513], ["N", 0.6612, 0.7037, 0.6489], ["B", 0.4964, 0.6217, 0.7955], ["O", 0.5337, 0.209, 0.7472], ["O", 0.5272, 0.6962, 0.7661], ["N", 0.3584, 0.1345, 0.8141], ["O", 0.9248, 0.0229, 0.6635], ["O", 0.1444, 0.6301, 0.9815], ["N", 0.8612, 0.5696, 0.8247], ["O", 0.3291, 0.3538, 0.6398], ["Ga", 0.2797, 0.9059, 0.8605], ["B", 0.653, 0.0765, 0.4593], ["B", 0.339, 0.4514, 0.8981], ["O", 0.3446, 0.1935, 0.5821], ["B", 0.3629, 0.6374, 0.5955], ["O", 0.5006, 0.8448, 0.7051], ["Ga", 0.0307, 0.8402, 0.7897], ["O", 0.9103, 0.8978, 0.4281], ["Ga", 0.308, 0.1969, 0.6374], ["B", 0.3252, 0.0946, 0.5592], ["O", 0.2314, 0.3223, 0.5284], ["Ga", 0.4128, 0.2756, 0.5366], ["N", 0.7528, 0.148, 0.452], ["B", 0.2026, 0.0567, 0.9409], ["O", 0.8153, 0.1567, 0.9084], ["Ga", 0.221, 0.4791, 0.5516], ["O", 0.6949, 0.8266, 0.8422], ["Ga", 0.2242, 0.6544, 0.806], ["Ga", 0.3711, 0.2086, 0.766], ["O", 0.4653, 0.4747, 0.9023], ["O", 0.309, 0.7885, 0.6943], ["O", 0.6325, 0.1757, 0.6175], ["N", 0.6843, 0.6136, 0.8917], ["Ga", 0.7823, 0.9631, 0.6821], ["N", 0.482, 0.5441, 0.4642], ["O", 0.1977, 0.744, 0.4616], ["N", 0.8516, 0.1801, 0.5407], ["O", 0.155, 0.9635, 0.7097], ["B", 0.1825, 0.3221, 0.7978], ["B", 0.9726, 0.5687, 0.5476], ["O", 0.0723, 0.5172, 0.4531], ["B", 0.5655, 0.6378, 0.4655], ["O", 0.3725, 0.1133, 0.5214], ["B", 0.7888, 0.6815, 0.5589], ["B", 0.7204, 0.8592, 0.9473], ["N", 0.2439, 0.749, 0.8547], ["N", 0.652, 0.0553, 0.8444], ["O", 0.5797, 0.5863, 0.823]]}, "definitions": "The barrier for holes is the channel's valence edge less the insulator's, and that for electrons is the insulator's conduction edge less the channel's. By our own rule, the glass's valence edge passes over one filled level for every 20 anions, which in oxides usually puts it 0.2 to 0.7 eV under the highest, and with nitrogen can put it further. Its conduction edge passes over up to as many empty levels that are spread over fewer than ten atoms.", "run_times": ["r²SCAN and HSE06 on the channel's crystal in our DFT code (8 atoms): 44 s on 16 vCPUs (Intel Xeon).", "melt, quench and vibrations of the glass with PET-MAD, 6 runs (134 atoms): 4,200 to 6,665 s each on 4 vCPUs (AMD EPYC).", "r²SCAN relaxation of the glass in our DFT code, 6 runs (134 atoms): 223 to 1,014 s each on 16 vCPUs (AMD EPYC, Intel Xeon).", "levels of the glass in our DFT code, once with HSE06 and twice with dielectric-dependent PBE0, 6 runs (134 atoms): 351 to 719 s each on 16 vCPUs (AMD EPYC, Intel Xeon).", "melt and quench of the insulator on the channel with PET-MAD, 10 runs (268 atoms): 950 to 1,632 s each on 16 vCPUs (AMD EPYC, Intel Xeon).", "r²SCAN relaxation of the stack in our DFT code, 10 runs (268 atoms): 263 to 537 s each on 16 vCPUs (AMD EPYC, Intel Xeon)."]}